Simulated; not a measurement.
{"formula": "ScRhCuAu", "space_group": "Pmmm", "property": "orbital make-up of the electronic states", "method": {"name": "r²SCAN, with Löwdin's projections of the states", "program": "our DFT code", "known_error": "In our tests on 61 crystals, our DFT code and VASP agreed within 0.05 eV on a centre and 1 point on a share nine times in ten, but another choice of orbitals often changes a share by 10 to 60% of itself, and typically moves a centre by 0.1 eV, or by 0.3 for an early metal's d and 0.7 for a metal's p."}, "notes": ["Our DFT code projects the states on free atoms' orbitals, made orthogonal by Löwdin's method, and our own script averages over energy, so counts and shares are approximate.", "A shell's centre is the mean energy of the middle 80% of its filled states, over all its element's atoms, and its marks are the means around their 10% and 90% points. Its count includes its share of the bonds, so a formally empty shell has one too.", "Energies are from the Fermi level, and states are counted down to −12 eV, or −17 for Sc 3d. A shell may have gaps between its marks, so its centre is a mean and needn't be a level. Weight in a distant band can pull a mark far out, and the centre too.", "Densities of states are of both spins, and are converged to about 5%, except beside narrow peaks and in dips. Those at the Fermi level are averaged over about 0.1 eV, so beside a steep edge they take in its tail.", "The d shell of Sc is wide enough to take in part of the neighbours' states, so its weight in the filled states and at the Fermi level can be too high.", "These states are calculated without spin–orbit coupling, which would split Au 5d."], "caution": "Some of these results are doubtful; see the notes after them.", "structure": {"cell": {"a": 3.742, "b": 3.855, "c": 4.219}, "sites": [["Sc", "1a", 0, 0, 0], ["Rh", "1f", 0.5, 0.5, 0], ["Cu", "1g", 0, 0.5, 0.5], ["Au", "1d", 0.5, 0, 0.5]], "relaxed_in": "r²SCAN", "starting_structure": "a calculated one from the Alexandria database"}, "values": {"filled_shells": {"Sc 3d": {"electrons_per_atom": 1.9, "centre_eV": -3.27, "lower_mark_eV": -6.2, "upper_mark_eV": -1.0}, "Rh 4d": {"electrons_per_atom": 8.5, "centre_eV": -2.64, "lower_mark_eV": -4.9, "upper_mark_eV": -1.4}, "Cu 3d": {"electrons_per_atom": 9.7, "centre_eV": -3.2, "lower_mark_eV": -4.6, "upper_mark_eV": -2.1}, "Au 5d": {"electrons_per_atom": 9.6, "centre_eV": -5.65, "lower_mark_eV": -6.4, "upper_mark_eV": -3.3}}, "states_at_the_fermi_level_per_eV_per_atom": 0.12, "mean_states_per_eV_per_atom_in_ranges_from_the_fermi_level": {"−1.5 to 0 eV": 0.39, "−0.3 to 0 eV": 0.1, "0 to 0.3 eV": 0.16, "0 to 1.5 eV": 0.63}, "shares_at_the_fermi_level_percent": {"Sc 3d": 19, "Rh 4d": 9, "Cu 3d": 8, "Au 5d": 4, "the rest": 59}, "states_at_the_fermi_level_per_eV_per_atom_of_its_element": {"Sc 3d": 0.096, "Rh 4d": 0.045, "Cu 3d": 0.041, "Au 5d": 0.02}}, "ground_state": {"method": "r²SCAN", "program": "our DFT code", "energy_above_hull_meV_per_atom": 0, "magnetic_order": "none"}, "notes_on_the_results": {"notes": ["Within 1.5 eV of the Fermi level the density of states, per eV and atom and averaged over about 0.1 eV, is highest (1.35) at the upper end of that range. Within 1.5 eV of the Fermi level it is lowest (0.097) at −0.25 eV.", "The rest of the states lies in shells that aren't named, such as most elements' outer s, or in no orbital, as between the atoms. At the Fermi level it is so large that the named shells are a poor description. Most metals' empty p shells aren't projected on, so their neighbours' counts and shares take in part of that weight."]}, "run_times": {"this_property": ["Our DFT code, r²SCAN single point with density of states (4 atoms, 810 k-points, 4,896-point k-mesh for the density of states): 43 s on 4 vCPUs (AMD EPYC)."]}}